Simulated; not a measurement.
{"formula": "GeI2", "space_group": "P6_3mc", "property": "effective masses", "method": {"name": "r²SCAN+rVV10 without spin–orbit coupling or phonons, as the bare bands' conductivity masses, averaged over each edge's carriers at 300 K", "program": "The DFT code and BoltzTraP2 26.3.1", "known_error": "In our tests against HSE06 with spin–orbit coupling, r²SCAN's mean masses were 8% off for the electrons of 12 semiconductors and 13% off for the holes of nine, which were mostly too light."}, "notes": ["A carrier's mass is the harmonic mean over directions.", "The distance to the next band is the least at one k-point, among the states within 0.1 eV of the edge.", "Spin–orbit coupling on its heavy atoms can change the masses markedly.", "Coordinates of k are in the reciprocal axes of the conventional cell.", "The remaining notes are on the crystal's structure and ground state.", "The gap of a halide in r²SCAN+rVV10 is typically 25 to 35% too narrow, by our tests.", "With spin–orbit coupling a gap in r²SCAN+rVV10 is usually too narrow, so it needn't be nearer the real one than the gap without."], "structure": {"cell": {"a": 4.22, "c": 13.831}, "sites": [["Ge", "2b", "1/3", "2/3", 0], ["I", "2a", 0, 0, 0.1265], ["I", "2b", "1/3", "2/3", 0.3735]], "relaxed_in": "r²SCAN+rVV10", "starting_structure": "a calculated one from the Materials Cloud three-dimensional crystals database, as copied in the data set Massive Atomic Diversity"}, "values": {"electron_mass_mₑ": 0.35, "electron_masses_by_direction_mₑ": {"in the ab plane": 0.25, "along c": 1.8}, "electron_density_of_states_mass_mₑ": 0.44, "effective_density_of_conduction_states_at_300_K_per_cm3": 7.4e+18, "conduction_bottom_at": "Γ", "distance_to_the_next_conduction_band_eV": 0.03, "hole_mass_mₑ": 1.6, "hole_masses_by_direction_mₑ": {"in the ab plane": 1.8, "along c": 1.3}, "hole_density_of_states_mass_mₑ": 3.5, "effective_density_of_valence_states_at_300_K_per_cm3": 1.7e+20, "valence_top_at": "near k = (0.07, 0.03, 0)", "distance_to_the_next_valence_band_eV": 0.0}, "ground_state": {"method": "r²SCAN+rVV10", "program": "dft", "energy_above_hull_meV_per_atom": 0, "magnetic_order": "none"}, "run_times": {"this_property": ["r²SCAN+rVV10 single point with band energies, 2 runs (6 atoms, 72 k-points): 7 s (bands at 1 k-point) and 13 s (bands at 28 k-points) on 4 vCPUs (AMD EPYC).", "r²SCAN+rVV10 single point with band energies, 5 runs (6 atoms, 72 k-points): from 9 s (bands at 145 k-points) to 16 s (bands at 320 k-points) on 16 vCPUs (AMD EPYC), summing to 65 s.", "BoltzTraP2, band interpolation and Boltzmann transport (6 atoms, 6 bands, 527 irreducible k-points): 23 s on 4 vCPUs (AMD EPYC).", "Together these used 20 vCPU-minutes."]}}